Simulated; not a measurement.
{"formula": "BaLaAgS3", "space_group": "Cmcm", "property": "dielectric response", "method": {"name": "r²SCAN perturbation theory for the field, and r²SCAN+rVV10 finite displacements for the vibrations, at 0 K", "program": "dft", "known_error": "In our tests against measurements, in r²SCAN, electronic permittivities over 5, in transition metals' compounds, were typically 16% too high (12 crystals), and static ones under 20 in those compounds were 13% off (10, mostly measured at room temperature)."}, "notes": ["The indices and the reflectance, at normal incidence, hold well below the gap and above the vibrations, and the polarisability is by Clausius and Mossotti's relation. A single permittivity is a mean over directions, and the single index and the reflectance follow from the mean electronic permittivity. The principal indices are listed lowest first, and the birefringence is their spread.", "Tensors have x along a and y in the plane of a and b, and a Born tensor is that of the atom at its site's listed position, with a row for each direction of the field. An element's sites are numbered in the structure's order.", "The listed frequencies are harmonic, at Γ and transverse, with each degenerate set given once. Stability away from Γ wasn't calculated.", "The remaining notes are on the crystal's structure and ground state.", "r²SCAN+rVV10 puts Cu's and Ag's filled d levels too high, so such a compound's gap is typically 0.6 to 1.1 eV too narrow, and can close."], "structure": {"cell": {"a": 4.239, "b": 13.673, "c": 10.716}, "sites": [["Ag", "4c", 0, 0.4719, 0.25], ["Ba", "4c", 0, 0.7474, 0.25], ["La", "4a", 0, 0, 0], ["S", "4c", 0, 0.0796, 0.25], ["S", "8f", 0, 0.3615, 0.0614]], "relaxed_in": "r²SCAN+rVV10", "starting_structure": "a calculated one from the Open Quantum Materials Database"}, "values": {"static_permittivity": 14.6, "electronic_permittivity": 5.76, "ionic_permittivity": 8.82, "refractive_index": 2.4, "principal_refractive_indices": [2.312, 2.422, 2.465], "birefringence": 0.153, "reflectance_below_the_gap": 0.17, "electronic_polarisability_Å3_per_formula_unit": 22.7, "static_permittivity_tensor": [[15.4, 0, 0], [0, 11.7, 0], [0, 0, 16.6]], "electronic_permittivity_tensor": [[6.08, 0, 0], [0, 5.34, 0], [0, 0, 5.86]], "born_charges_e": [{"site": "Ag", "mean": 0.53, "tensor": [[0.6, 0, 0], [0, 0.53, 0], [0, 0, 0.46]]}, {"site": "Ba", "mean": 2.89, "tensor": [[2.73, 0, 0], [0, 3.4, 0], [0, 0, 2.54]]}, {"site": "La", "mean": 3.86, "tensor": [[4.53, 0, 0], [0, 2.63, -0.16], [0, -0.29, 4.43]]}, {"site": "S1", "mean": -2.42, "tensor": [[-2.25, 0, 0], [0, -2.03, 0], [0, 0, -2.98]]}, {"site": "S2", "mean": -2.43, "tensor": [[-2.8, 0, 0], [0, -2.26, 0.25], [0, 0.42, -2.22]]}], "infrared_active_frequencies_cm-1": [51, 79, 82, 83, 87, 107, 115, 136, 167, 174, 211, 217, 232, 241, 245, 256], "permittivity_that_each_adds": [0.84, 0.0, 0.04, 0.13, 0.56, 0.01, 0.89, 0.0, 2.91, 1.61, 1.08, 0.55, 0.15, 0.01, 0.03, 0.02], "other_optical_frequencies_cm-1": [56, 57, 61, 69, 81, 88, 102, 164, 187, 188, 197, 217, 226, 230, 253, 271, 275], "highest_polar_longitudinal_frequency_cm-1": 283}, "ground_state": {"method": "r²SCAN+rVV10", "program": "dft", "energy_above_hull_meV_per_atom": 0, "magnetic_order": "none"}, "notes_on_the_results": {"notes": ["Of the 8.82 that the ions add to the mean permittivity, 2.91 comes from the vibration at 167 cm⁻¹ (kinetic energy 75% S and 22% La), 1.61 from that at 174 cm⁻¹ (69% S and 28% La) and 1.08 from that at 211 cm⁻¹ (71% S and 25% La). The lowest vibration that adds 0.1 or more is at 51 cm⁻¹ (50% Ba, 28% La, 12% Ag and 11% S), and adds 0.84. The polar vibrations' mean frequency, weighted by what each adds and taken over inverse squares, is 113 cm⁻¹.", "The lowest optical vibration's kinetic energy is 50% Ba, 28% La, 12% Ag and 11% S, and the highest one's 99% S.", "The structure's symmetry forbids piezoelectricity."]}, "run_times": {"this_property": ["r²SCAN+rVV10 finite-difference Γ-point phonons with their ground state (12 atoms, 81 k-points): 41 s on 16 vCPUs (AMD EPYC).", "r²SCAN DFPT permittivity and Born charges with their ground state (12 atoms, 81 k-points, further k-points of its own for the field's response): 28 s on 16 vCPUs (AMD EPYC).", "Together these used 18 vCPU-minutes."]}}